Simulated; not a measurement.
{"formula": "Cs3KMo2S8", "space_group": "P-3m1", "property": "band gap", "method": {"name": "HSE06, without phonons or spin–orbit coupling, but for the values that name the coupling", "program": "dft", "known_error": "In our tests on 150 semiconductors to which it gave 1 to 4 eV, HSE06 missed the measured gap by 0.3 eV on average, and was up to about 1 eV too narrow in ionic ones."}, "structure": {"cell": {"a": 7.354, "c": 9.873}, "sites": [["Cs", "1a", 0, 0, 0], ["Cs", "2d", "1/3", "2/3", 0.3591], ["K", "1b", 0, 0, 0.5], ["Mo", "2d", "1/3", "2/3", 0.7877], ["S", "2d", "1/3", "2/3", 1.0061], ["S", "6i", 0.1721, 0.8279, 0.7099]], "relaxed_in": "r²SCAN+rVV10", "starting_structure": "a calculated one from the Alexandria database"}, "values": {"band_gap_eV": 2.57, "gap_type": "indirect", "valence_top_at": "Γ", "conduction_bottom_at": "M", "least_direct_gap_eV": 2.62, "least_direct_gap_at": "M", "band_gap_with_spin_orbit_eV": 2.57}, "ground_state": {"method": "r²SCAN+rVV10", "program": "dft", "energy_above_hull_meV_per_atom": 45, "band_gap_eV": 1.99, "magnetic_order": "none"}, "notes_on_the_results": {"notes": ["Spin–orbit coupling doesn't change the gap in r²SCAN on this structure, and so is taken not to change HSE06's."]}, "run_times": {"this_property": ["HSE06 single point with band energies (14 atoms, 18 k-points, bands at 3 k-points): 26 s on 16 vCPUs (Intel Xeon).", "r²SCAN single point, 2 runs (14 atoms): 11 s (18 k-points) and 16 s (100 k-points) on 4 vCPUs (Intel Xeon).", "r²SCAN single point with band energies, 2 runs (14 atoms, 18 k-points): 12 s (bands at 8 k-points) and 22 s (bands at 25 k-points) on 4 vCPUs (Intel Xeon).", "r²SCAN+SOC single point with band energies (14 atoms, 18 k-points, with a search for the band edges over many further k-points): 23 s on 16 vCPUs (Intel Xeon).", "Together these used 17 vCPU-minutes.", "Of these, the runs added for a study of the band edges with spin–orbit coupling (methods run: r²SCAN, r²SCAN+SOC) used 10 vCPU-minutes.", "A calculation may also rest on runs that weren't added for it."]}}